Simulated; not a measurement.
{"formula": "Ti3Fe4As4", "space_group": "Pm", "property": "relaxed structure and formation energy", "method": {"name": "r²SCAN", "program": "dft", "known_error": "On magnetic metals in our tests, it missed measured formation enthalpies by 0.08 eV per atom and volumes by 2% on average. Its competing phases and elements may have used any of our builds. Put on one zero, their energies agreed within 0.13 meV per atom in nine of ten, but about one magnetic run in fifty ended in another state."}, "notes": ["A learned potential took the relaxation's first steps, and DFT finished it. No distortion of lower symmetry was looked for, except any that an order of spins or orbitals brings, so the crystal may be unstable against one.", "The hull is built from a list of measured and predicted phases of these elements, in the same method. Most of those were relaxed by a learned potential and then loosely by DFT, which in a few left the potential's cell as it was.", "In our tests the cohesive energies of 22 transition metals missed by 0.4 eV per atom on average, and a compound carries its elements' errors in proportion.", "The states at the Fermi level are averaged over about 0.1 eV.", "A label such as Ti1 counts that element's sites, in the structure's order.", "Our list of phases has no other structure of this formula, so none was compared.", "r²SCAN puts the magnetic metals Cr, Fe and Co too low in energy beside many of their compounds, so one that has been made can seem unstable, most of all where that element is among its competing phases. In our tests, the formation energies of CoSb, Co₂P, Zr₂Co, HfCo₂, FeGe, FeSi and Cr₃Si lay about 0.1 to 0.2 eV per atom above measured ones, but those of Pt's alloys with Cr or Fe (CrPt₃, FePt, FePt₃ and Fe₃Pt) lay about as far below.", "r²SCAN can give a metal moments that are too large, or that the real one lacks, and can choose the wrong order."], "structure": {"cell": {"a": 6.307, "b": 3.565, "c": 7.43, "beta": 90.82}, "sites": [["Ti", "1a", 0, 0, 0], ["Ti", "1a", 0.4948, 0, 0.15], ["Ti", "1b", 0.6003, 0.5, 0.4958], ["Fe", "1a", 0.4388, 0, 0.7641], ["Fe", "1a", 0.9213, 0, 0.3789], ["Fe", "1b", 0.1846, 0.5, 0.2674], ["Fe", "1b", 0.675, 0.5, 0.872], ["As", "1a", 0.2969, 0, 0.4665], ["As", "1a", 0.8283, 0, 0.6883], ["As", "1b", 0.2873, 0.5, 0.9448], ["As", "1b", 0.7934, 0.5, 0.1843]], "relaxed_in": "r²SCAN", "before_relaxation": {"source": "a calculated one from the Open Quantum Materials Database", "space_group": "Pm", "cell": {"a": 6.257, "b": 3.591, "c": 7.262, "beta": 90.3}, "sites": [["Ti", "1a", 0, 0, 0], ["Ti", "1a", 0.4908, 0, 0.1426], ["Ti", "1b", 0.5842, 0.5, 0.5007], ["Fe", "1a", 0.4333, 0, 0.7681], ["Fe", "1a", 0.9138, 0, 0.3732], ["Fe", "1b", 0.18, 0.5, 0.2637], ["Fe", "1b", 0.669, 0.5, 0.8713], ["As", "1a", 0.2803, 0, 0.4684], ["As", "1a", 0.8192, 0, 0.6881], ["As", "1b", 0.2801, 0.5, 0.934], ["As", "1b", 0.7876, 0.5, 0.1868]]}}, "values": {"formation_energy_eV_per_atom": -0.564, "energy_above_hull_meV_per_atom": 38, "cohesive_energy_eV_per_atom": 4.58, "band_gap_eV": 0.0, "states_at_fermi_level_per_eV_per_atom": 0.4, "unenhanced_sommerfeld_coefficient_mJ_per_K2_per_mol_of_atoms": 0.95, "density_g_per_cm3": 6.63, "volume_Å3_per_atom": 15.19, "magnetic_order": "antiferromagnetic", "kind_of_order_is_decided_in_this_method": true, "net_moment_μB_per_formula_unit": 0.0, "dimensions_of_bonding": 3, "is_polar": true, "nearest_neighbours_Å": {"Fe–As": 2.37, "Ti–As": 2.54}, "neighbours": {"Ti1": "5 As (1 at 2.54, 2 at 2.58 and 2 at 2.61 Å), 5 Fe (3 at 2.87 and 2 at 2.90 Å) and 2 Ti at 3.30 and 3.39 Å [1 more Fe at 3.30 Å]", "Ti2": "5 As (2 at 2.60 and 3 at 2.68 Å), 6 Fe at 2.80 to 3.16 Å and 4 Ti (2 at 3.19, 1 at 3.30 and 1 at 3.39 Å)", "Ti3": "5 As (2 at 2.62, 1 at 2.63 and 2 at 2.69 Å), 6 Fe at 2.83 to 3.10 Å and 2 Ti at 3.19 Å", "Fe1": "4 As (1 at 2.37, 2 at 2.44 and 1 at 2.53 Å), 2 Fe at 2.45 Å and 3 Ti (2 at 2.87 and 1 at 2.88 Å) [FeAs₄ tetrahedron, angles 94 to 121°]", "Fe2": "4 As (1 at 2.38, 2 at 2.43 and 1 at 2.45 Å), 2 Fe at 2.58 Å and 4 Ti (2 at 2.84, 1 at 2.87 and 1 at 3.16 Å) [FeAs₄ tetrahedron, angles 90 to 119°]", "Fe3 and Fe4": "4 As at 2.42 to 2.53 Å, 2 Fe at 2.45 to 2.58 Å and 5 Ti at 2.80 to 3.10 Å [FeAs₄ tetrahedron, angles 92 to 121°]", "As1": "4 Fe (1 at 2.37, 2 at 2.42 and 1 at 2.45 Å) and 3 Ti (2 at 2.62 and 1 at 2.68 Å)", "As2": "4 Fe (1 at 2.38, 2 at 2.45 and 1 at 2.53 Å) and 3 Ti (1 at 2.54 and 2 at 2.69 Å)", "As3": "4 Fe (2 at 2.44, 1 at 2.49 and 1 at 2.51 Å) and 4 Ti (2 at 2.58 and 2 at 2.68 Å)", "As4": "4 Fe (3 at 2.43 and 1 at 2.53 Å) and 5 Ti (2 at 2.60, 2 at 2.61 and 1 at 2.63 Å)"}, "lowest_mixture_of_other_formulas": [{"formula": "TiAs", "space_group": "P6_3/mmc", "share_of_atoms": 0.545, "formation_energy_eV_per_atom": -1.06, "structure_is_from": "the Materials Project"}, {"formula": "Fe14As", "space_group": "P-1", "share_of_atoms": 0.315, "formation_energy_eV_per_atom": -0.029, "structure_is_from": "our own calculations"}, {"formula": "FeAs", "space_group": "Pnma", "share_of_atoms": 0.14, "formation_energy_eV_per_atom": -0.105, "structure_is_from": "the Materials Project"}], "energy_above_that_mixture_meV_per_atom": 38}, "notes_on_the_results": {"notes": ["Through its 5 As, Ti1 shares edges with 4 Ti and 6 Fe, and corners with 8 Ti (Ti–As–Ti 135 to 142°) and 8 Fe. Through its 5 As, Ti2 shares edges with 6 Ti and 6 Fe, and corners with 4 Ti (Ti–As–Ti 135 to 142°) and 8 Fe. Through its 5 As, Ti3 shares edges with 4 Ti and 6 Fe, and corners with 4 Ti (Ti–As–Ti 135°) and 8 Fe. Through its 4 As, Fe1 shares edges with 4 Ti and 2 Fe, and corners with 6 Ti and 8 Fe (Fe–As–Fe 94 to 132°). Through its 4 As, Fe2 shares edges with 4 Ti and 2 Fe, and corners with 8 Ti and 8 Fe (Fe–As–Fe 95 to 132°). Through their 4 As, Fe3 and Fe4 each share edges with 5 Ti and 2 Fe, and corners with 5 Ti and 8 Fe (Fe–As–Fe 93 to 132°).", "The formation energy is relative to ω-Ti (lower in r²SCAN than its usual form), ferromagnetic bcc Fe and black As (not its usual form)."]}, "run_times": {"relaxation_and_ground_state": ["The learned potential PET-OMat, first guess at the structure, which DFT may not use (11 atoms): 8 s on 4 vCPUs (Intel Xeon).", "r²SCAN single point (11 atoms, 60 k-points, spin-polarised): 69 s on 4 vCPUs (AMD EPYC).", "r²SCAN single point (11 atoms, 252 k-points, spin-polarised, light settings): 54 s on 16 vCPUs (AMD EPYC).", "r²SCAN relaxation, 5 runs (spin-polarised): from 33 s (11 atoms, 216 k-points, 6 steps) to 3.7 min (22 atoms, 108 k-points, 8 steps) on 16 vCPUs, summing to 8.9 min.", "r²SCAN single point (11 atoms, 252 k-points, light settings): 31 s on 4 vCPUs (AMD EPYC).", "r²SCAN single point, 41 runs (spin-polarised): from 15 s (11 atoms, 252 k-points, light settings) to 72 s (22 atoms, 144 k-points, light settings) on 16 vCPUs, summing to 23 min.", "r²SCAN single point with band energies (22 atoms, 256 k-points, bands at 211 k-points, spin-polarised): 2.5 min on 16 vCPUs (AMD EPYC).", "Together these used 9.6 vCPU-hours."]}}